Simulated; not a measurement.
{"formula": "Ag2CdSnSe2S2", "space_group": "Fmm2", "property": "Bader charges", "method": {"name": "r²SCAN+rVV10, with Bader's analysis of the density", "program": "our DFT code", "known_error": "In our tests on over 100 crystals, our DFT code's and VASP's mean charges of an element differed by 0.01 e in the median, and by about 0.3 e at most, in perchlorates, where our DFT code's match a calculation with all the electrons."}, "notes": ["A Bader charge is not an oxidation state: in a salt it's usually smaller, and in an alloy it also counts how the atoms share the space.", "Our own script averages the atoms' charges, and gives any maximum of the density on a bond between two like atoms of a non-metal or metalloid to those atoms.", "The values leave out spin–orbit coupling.", "The remaining notes are on the crystal's structure and ground state.", "The ground state's two gaps alone don't show whether spin–orbit coupling has inverted the bands.", "r²SCAN+rVV10 puts Cu's and Ag's filled d levels too high, so such a compound's gap is typically 0.6 to 1.1 eV too narrow, and can close."], "structure": {"cell": {"a": 8.15, "b": 8.374, "c": 12.09}, "sites": [["Ag", "8b", 0.25, 0.25, 0], ["Cd", "4a", 0, 0, 0.2307], ["Sn", "4a", 0, 0, 0.7364], ["Se", "8c", 0, 0.2444, 0.8605], ["S", "8d", 0.2376, 0, 0.6143]], "relaxed_in": "r²SCAN+rVV10", "starting_structure": "a calculated one from the Open Quantum Materials Database"}, "values": {"mean_charges_e": {"Ag": 0.38, "Cd": 0.88, "Sn": 1.43, "Se": -0.69, "S": -0.84}, "mean_basin_volumes_Å3": {"Ag": 22.9, "Cd": 21.3, "Sn": 20.2, "Se": 31.9, "S": 27.6}}, "ground_state": {"method": "r²SCAN+rVV10", "program": "our DFT code", "energy_above_hull_meV_per_atom": 24, "magnetic_order": "none"}, "run_times": {"this_property": ["Our DFT code, r²SCAN+rVV10 single point with Bader charges (8 atoms, 180 k-points): 16 s on 4 vCPUs (AMD EPYC)."]}}